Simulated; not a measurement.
{"formula": "Pd2In3", "space_group": "P-3m1", "property": "cell", "units": {"volume": "Å³ per atom", "a": "Å", "c": "Å"}, "notes": ["A calculated cell leaves out zero-point and thermal expansion, unless its method names them.", "The starting structure is a calculated one from the Materials Project, with 5 atoms in the primitive cell.", "A method without structure_from relaxed the crystal itself. Its time sums all of its runs on this crystal, with any search of magnetic orders. A method with structure_from starts from that ground state, whose runs its time leaves out, and so does one with relaxed_again_from, which then relaxes the crystal by its own method. Runs on elements and free atoms, which many crystals share, are mostly left out too. Machines differ, so like runs' times can differ severalfold. K-points are counted before symmetry."], "calculated": {"learned potentials": [{"method": "MACE-MPA-0 (a learned potential that was trained on PBE), at its own relaxed structure and not DFT's", "program": "UPET 0.3.1; MACE 0.3.16; ASE 3.30", "calculation": "a look by learned potentials", "values": {"volume": 20.64}, "vCPU_hours": 0.38, "longest_run": "The learned potentials MACE-MPA-0, PET-MAD, PET-OMat and PET-OMATPES, relaxation in each (22 atoms): 36 s on 4 vCPUs (AMD EPYC)", "time_is_shared_with": ["PET-MAD", "PET-OMATPES", "PET-OMat"]}, {"method": "PET-MAD (a learned potential that was trained on r²SCAN), at its own relaxed structure and not DFT's", "program": "UPET 0.3.1; MACE 0.3.16; ASE 3.30", "calculation": "a look by learned potentials", "values": {"volume": 19.93}, "vCPU_hours": 0.38, "longest_run": "The learned potentials MACE-MPA-0, PET-MAD, PET-OMat and PET-OMATPES, relaxation in each (22 atoms): 36 s on 4 vCPUs (AMD EPYC)", "time_is_shared_with": ["PET-OMATPES", "PET-OMat", "MACE-MPA-0"]}, {"method": "PET-OMat (a learned potential that was trained on PBE), at its own relaxed structure and not DFT's", "program": "UPET 0.3.1; MACE 0.3.16; ASE 3.30", "calculation": "a look by learned potentials", "values": {"volume": 20.82}, "vCPU_hours": 0.38, "longest_run": "The learned potentials MACE-MPA-0, PET-MAD, PET-OMat and PET-OMATPES, relaxation in each (22 atoms): 36 s on 4 vCPUs (AMD EPYC)", "time_is_shared_with": ["PET-MAD", "PET-OMATPES", "MACE-MPA-0"]}, {"method": "PET-OMATPES (a learned potential that was trained on r²SCAN), at its own relaxed structure and not DFT's", "program": "UPET 0.3.1; MACE 0.3.16; ASE 3.30", "calculation": "a look by learned potentials", "values": {"volume": 20.07}, "vCPU_hours": 0.38, "longest_run": "The learned potentials MACE-MPA-0, PET-MAD, PET-OMat and PET-OMATPES, relaxation in each (22 atoms): 36 s on 4 vCPUs (AMD EPYC)", "time_is_shared_with": ["PET-MAD", "PET-OMat", "MACE-MPA-0"]}], "the local density approximation": [{"method": "LDA", "program": "our DFT code", "values": {"volume": 18.99, "a": 4.486, "c": 5.448}, "vCPU_hours": 0.053, "longest_run": "Our DFT code, LDA relaxation (5 atoms, 972 k-points, 5 steps): 10 s on 4 vCPUs (AMD EPYC)"}], "GGAs": [{"method": "AM05", "program": "VASP 6.6.1", "values": {"volume": 19.57, "a": 4.521, "c": 5.527}}, {"method": "BLYP", "program": "our DFT code", "values": {"volume": 22.48, "a": 4.75, "c": 5.754}, "vCPU_hours": 0.047, "longest_run": "Our DFT code, BLYP relaxation (5 atoms, 448 k-points, 7 steps): 10 s on 4 vCPUs (AMD EPYC)"}, {"method": "PBE", "program": "VASP 6.6.1", "values": {"volume": 20.67, "a": 4.607, "c": 5.621}}, {"method": "PBE", "program": "our DFT code", "values": {"volume": 20.68, "a": 4.621, "c": 5.591}, "vCPU_hours": 0.056, "longest_run": "Our DFT code, PBE relaxation (5 atoms, 448 k-points, 6 steps): 9 s on 4 vCPUs (AMD EPYC)"}, {"method": "PBEsol", "program": "our DFT code", "values": {"volume": 19.59, "a": 4.535, "c": 5.501}, "vCPU_hours": 0.054, "longest_run": "Our DFT code, PBEsol single point with band energies (5 atoms, 525 k-points, bands at 231 k-points): 10 s on 4 vCPUs (AMD EPYC)"}, {"method": "PBEsol", "program": "VASP 6.6.1", "values": {"volume": 19.59, "a": 4.522, "c": 5.531}}, {"method": "revPBE", "program": "our DFT code", "values": {"volume": 21.17, "a": 4.659, "c": 5.629}, "vCPU_hours": 0.058, "longest_run": "Our DFT code, revPBE relaxation (5 atoms, 972 k-points, 5 steps): 10 s on 4 vCPUs (AMD EPYC)"}, {"method": "RPBE", "program": "our DFT code", "values": {"volume": 21.37, "a": 4.675, "c": 5.645}, "vCPU_hours": 0.054, "longest_run": "Our DFT code, RPBE relaxation (5 atoms, 972 k-points, 5 steps): 10 s on 4 vCPUs (AMD EPYC)"}], "GGAs with dispersion forces": [{"method": "BEEF-vdW", "program": "VASP 6.6.1", "values": {"volume": 21.27, "a": 4.647, "c": 5.688}}, {"method": "optB86b-vdW", "program": "VASP 6.6.1", "values": {"volume": 20.08, "a": 4.557, "c": 5.582}}, {"method": "optB88-vdW", "program": "VASP 6.6.1", "values": {"volume": 20.58, "a": 4.595, "c": 5.628}}, {"method": "PBE+D3", "program": "our DFT code", "values": {"volume": 19.87, "a": 4.553, "c": 5.535}, "vCPU_hours": 0.057, "longest_run": "Our DFT code, PBE+D3 relaxation (5 atoms, 972 k-points, 5 steps): 9 s on 4 vCPUs (AMD EPYC)"}, {"method": "rev-vdW-DF2", "program": "VASP 6.6.1", "values": {"volume": 20.18, "a": 4.565, "c": 5.591}}, {"method": "revPBE+D3", "program": "our DFT code", "values": {"volume": 19.6, "a": 4.528, "c": 5.522}, "vCPU_hours": 0.057, "longest_run": "Our DFT code, revPBE+D3 relaxation (5 atoms, 972 k-points, 4 steps): 9 s on 4 vCPUs (AMD EPYC)"}, {"method": "rVV10", "program": "VASP 6.6.1", "values": {"volume": 21.18, "a": 4.64, "c": 5.681}}, {"method": "vdW-DF-cx", "program": "VASP 6.6.1", "values": {"volume": 19.72, "a": 4.53, "c": 5.55}}, {"method": "vdW-DF2", "program": "VASP 6.6.1", "values": {"volume": 23.6, "a": 4.821, "c": 5.863}}, {"method": "vdW-DF3-opt2", "program": "VASP 6.6.1", "values": {"volume": 20.09, "a": 4.558, "c": 5.583}}], "meta-GGAs": [{"method": "LAK", "program": "VASP 6.6.1", "values": {"volume": 21.48, "a": 4.665, "c": 5.699}}, {"method": "MS2", "program": "VASP 6.6.1", "values": {"volume": 19.66, "a": 4.528, "c": 5.536}}, {"method": "revTPSS", "program": "VASP 6.6.1", "values": {"volume": 19.5, "a": 4.513, "c": 5.53}}, {"method": "r²SCAN", "program": "our DFT code", "values": {"volume": 19.96, "a": 4.562, "c": 5.536}, "vCPU_hours": 0.088, "longest_run": "Our DFT code, r²SCAN single point with band energies (5 atoms, 525 k-points, bands at 231 k-points): 10 s on 4 vCPUs (AMD EPYC)"}, {"method": "r²SCAN", "program": "VASP 6.6.1", "values": {"volume": 19.99, "a": 4.55, "c": 5.574}}, {"method": "r²SCAN", "program": "ABINIT 10.8.3", "values": {"volume": 20.05, "a": 4.555, "c": 5.581}}, {"method": "r²SCAN+D3", "program": "our DFT code", "values": {"volume": 19.63, "a": 4.534, "c": 5.511}, "vCPU_hours": 0.086, "longest_run": "Our DFT code, r²SCAN+D3 single point with band energies (5 atoms, 525 k-points, bands at 231 k-points): 13 s on 4 vCPUs (AMD EPYC)"}, {"method": "r²SCAN+D4", "program": "our DFT code", "values": {"volume": 19.77, "a": 4.546, "c": 5.522}, "vCPU_hours": 0.079, "longest_run": "Our DFT code, r²SCAN+D4 single point with band energies (5 atoms, 525 k-points, bands at 231 k-points): 11 s on 4 vCPUs (AMD EPYC)"}, {"method": "r²SCAN+rVV10", "program": "our DFT code", "values": {"volume": 19.67, "a": 4.537, "c": 5.516}, "vCPU_hours": 0.079, "longest_run": "Our DFT code, r²SCAN+rVV10 relaxation (5 atoms, 972 k-points, 4 steps): 14 s on 4 vCPUs (Intel Xeon 6975P-C)"}, {"method": "SCAN", "program": "VASP 6.6.1", "values": {"volume": 19.67, "a": 4.528, "c": 5.537}}], "hybrid functionals": [{"method": "B3LYP", "program": "our DFT code", "values": {"volume": 21.39, "a": 4.678, "c": 5.644}, "vCPU_hours": 2.0, "longest_run": "Our DFT code, B3LYP relaxation (5 atoms, 144 k-points, 7 steps): 2.9 min on 16 vCPUs (AMD EPYC)"}, {"method": "HSE06", "program": "our DFT code", "values": {"volume": 20.06, "a": 4.571, "c": 5.543}, "vCPU_hours": 1.0, "longest_run": "Our DFT code, HSE06 single point (5 atoms, 144 k-points, spin-polarised): 76 s on 16 vCPUs (Intel Xeon)"}, {"method": "HSE06", "program": "VASP 6.6.1", "values": {"volume": 20.1, "a": 4.58, "c": 5.532}}, {"method": "HSE06+D3", "program": "our DFT code", "values": {"volume": 19.03, "a": 4.484, "c": 5.466}, "vCPU_hours": 1.1, "longest_run": "Our DFT code, HSE06+D3 relaxation (5 atoms, 144 k-points, 5 steps): 96 s on 16 vCPUs (AMD EPYC)"}, {"method": "HSEsol", "program": "our DFT code", "values": {"volume": 19.38, "a": 4.517, "c": 5.483}, "vCPU_hours": 1.1, "longest_run": "Our DFT code, HSEsol relaxation (5 atoms, 144 k-points, 5 steps): 87 s on 16 vCPUs (AMD EPYC)"}, {"method": "PBE0", "program": "our DFT code", "values": {"volume": 20.01, "a": 4.566, "c": 5.541}, "vCPU_hours": 1.8, "longest_run": "Our DFT code, PBE0 single point (5 atoms, 144 k-points, spin-polarised): 2.2 min on 16 vCPUs (AMD EPYC)"}, {"method": "r²SCAN0", "program": "our DFT code", "values": {"volume": 19.65, "a": 4.537, "c": 5.51}, "vCPU_hours": 1.3, "longest_run": "Our DFT code, r²SCAN0 relaxation (5 atoms, 144 k-points, 5 steps): 2.4 min on 16 vCPUs (AMD EPYC)"}, {"method": "r²SCANh", "program": "our DFT code", "values": {"volume": 19.85, "a": 4.554, "c": 5.527}, "vCPU_hours": 1.0, "longest_run": "Our DFT code, r²SCANh single point (5 atoms, 144 k-points, spin-polarised): 67 s on 16 vCPUs (AMD EPYC)"}]}, "without_a_value": [{"methods": ["r²SCAN-L in VASP"], "why": "Our set-up doesn't run it."}, {"methods": ["OFR2 in VASP"], "why": "Our set-up doesn't run it."}]}